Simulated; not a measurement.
{"formula": "NaGdP2S6", "space_group": "P-1", "property": "electric field gradients and quadrupole couplings", "method": {"name": "r²SCAN", "program": "dft", "known_error": "In our tests on 74 crystals, none a known magnet or with a U, 83 quadrupole couplings lay typically 10% from the measured ones, but small ones can be far off, and in four salts with nearly degenerate d orbitals Fe's Mössbauer splittings were mostly 1.6 to 3 times too large."}, "notes": ["The gradients are for atoms at rest. Vzz is the tensor's principal value of largest size. A coupling is the size of eQVzz/h, for the isotope's tabulated quadrupole moment Q (Stone, IAEA, INDC(NDS)-0833, 2021). A site's number counts its element's sites in the structure's order.", "Spin–orbit coupling is left out, which can move the gradients at and beside Gd. In our tests it moved some heavy elements' by next to nothing, and Bi's in Bi₂Se₃ by over half.", "The gradient at Gd is less sure than the known error says: in our tests on three metals, Gd's was 0.4 to 1.6 times the measured one.", "The gradients are those of the magnetic state, whose order, uneven filling of the orbitals or slight distortion can give a site a gradient or an asymmetry that the structure's symmetry forbids. Where it makes a site's atoms differ, the largest is given. An NQR line leaves out the hyperfine field of that order, which would split it.", "The remaining notes are on the crystal's structure and ground state.", "The gap in r²SCAN is typically 20 to 30% too narrow, by our tests.", "r²SCAN can choose the wrong magnetic order, or give one to a crystal that really has none."], "caution": "Some of these results are doubtful; see the notes after them.", "structure": {"cell": {"a": 6.966, "b": 7.205, "c": 9.188, "alpha": 87.2, "beta": 87.83, "gamma": 87.68}, "sites": [["Na", "2i", 0.0291, 0.1011, 0.2228], ["Gd", "2i", 0.4798, 0.6187, 0.2491], ["P", "2i", 0.1464, 0.5394, 0.5296], ["P", "2i", 0.4347, 0.8928, 0.9358], ["S", "2i", 0.1425, 0.5353, 0.7498], ["S", "2i", 0.1941, 0.7881, 0.4298], ["S", "2i", 0.2071, 0.8023, 0.0596], ["S", "2i", 0.3316, 0.3372, 0.4542], ["S", "2i", 0.3572, 0.3154, 0.0617], ["S", "2i", 0.3732, 0.0164, 0.7415]], "relaxed_in": "r²SCAN", "starting_structure": "a guess, made by putting other elements into another crystal's structure, and relaxing or resizing it with learned potentials"}, "values": {"sites": {"Na": {"Vzz_1e21_V_per_m2": 0.72, "asymmetry": 0.85, "Vzz_axis": "towards a neighbouring S", "isotope": "23Na", "quadrupole_coupling_size_MHz": 1.82, "highest_NQR_line_MHz": 1.01}, "Gd": {"Vzz_1e21_V_per_m2": -7.27, "asymmetry": 0.88, "isotope": "155Gd", "quadrupole_coupling_size_MHz": 223, "highest_NQR_line_MHz": 125}, "P1": {"Vzz_1e21_V_per_m2": 0.79, "asymmetry": 0.87}, "P2": {"Vzz_1e21_V_per_m2": 1.16, "asymmetry": 0.34}, "S1": {"Vzz_1e21_V_per_m2": 17.6, "asymmetry": 0.29, "isotope": "33S", "quadrupole_coupling_size_MHz": 29.5, "highest_NQR_line_MHz": 14.9}, "S2": {"Vzz_1e21_V_per_m2": 17.6, "asymmetry": 0.24, "isotope": "33S", "quadrupole_coupling_size_MHz": 29.6, "highest_NQR_line_MHz": 14.9}, "S3": {"Vzz_1e21_V_per_m2": 17.8, "asymmetry": 0.22, "isotope": "33S", "quadrupole_coupling_size_MHz": 29.8, "highest_NQR_line_MHz": 15.0}, "S4": {"Vzz_1e21_V_per_m2": 16.9, "asymmetry": 0.12, "isotope": "33S", "quadrupole_coupling_size_MHz": 28.4, "highest_NQR_line_MHz": 14.3}, "S5": {"Vzz_1e21_V_per_m2": 17.2, "asymmetry": 0.22, "isotope": "33S", "quadrupole_coupling_size_MHz": 28.8, "highest_NQR_line_MHz": 14.5}, "S6": {"Vzz_1e21_V_per_m2": 18.4, "asymmetry": 0.22, "isotope": "33S", "quadrupole_coupling_size_MHz": 30.8, "highest_NQR_line_MHz": 15.5}}}, "ground_state": {"method": "r²SCAN", "program": "dft", "energy_above_hull_meV_per_atom": 0, "magnetic_order": "ferromagnetic", "kind_of_order_is_decided_in_this_method": false}, "notes_on_the_results": {"notes": ["Where the asymmetry is near 1, Vzz's sign and axis say little.", "The remaining notes are on the crystal's structure and ground state.", "The magnetic order is undecided, since the lowest states are too close to rank with confidence."]}, "run_times": {"this_property": ["r²SCAN single point with electric field gradients (20 atoms, 96 k-points, spin-polarised): 2.2 min on 16 vCPUs (Intel Xeon)."]}}